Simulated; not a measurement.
{"formula": "Co2P3O10", "space_group": "P2_1/m", "property": "Bader charges", "method": {"name": "r²SCAN+U (U = 2.3 eV on Co), with Bader's analysis of the density", "program": "our DFT code", "known_error": "In our tests on over 100 crystals, our DFT code's and VASP's mean charges of an element differed by 0.01 e in the median, and by about 0.3 e at most, in perchlorates, where our DFT code's match a calculation with all the electrons."}, "notes": ["Sites are numbered by element in the order of the structure's list, and are given only where an element's atoms differ by 0.05 e or more.", "A Bader charge is not an oxidation state: in a salt it's usually smaller, and in an alloy it also counts how the atoms share the space.", "Our own script averages the atoms' charges, and gives any maximum of the density on a bond between two like atoms of a non-metal or metalloid to those atoms.", "The remaining notes are on the crystal's structure and ground state.", "In our tests on oxides, the gap in r²SCAN with a U missed measured ones by 0.5 eV on average, and was about as often too wide as too narrow.", "r²SCAN+U can choose the wrong magnetic order, or give one to a crystal that really has none."], "values": {"mean_charges_e": {"Co": 1.69, "P": 3.89, "O": -1.51}, "charges_of_unlike_sites_e": {"O1": -1.5, "O2": -1.59, "O3": -1.6, "O4": -1.48, "O5": -1.5, "O6": -1.51, "O7": -1.44}, "mean_basin_volumes_Å3": {"Co": 8.4, "P": 2.8, "O": 14.4}}, "structure": {"cell": {"a": 4.669, "b": 8.359, "c": 8.879, "beta": 98.58}, "sites": [["Co", "4f", 0.0514, 0.071, 0.3307], ["P", "2e", 0.3336, 0.25, 0.8129], ["P", "2e", 0.4751, 0.25, 0.1491], ["P", "2e", 0.6114, 0.25, 0.5399], ["O", "2e", 0.2993, 0.25, 0.4553], ["O", "2e", 0.5238, 0.25, 0.9759], ["O", "2e", 0.5956, 0.25, 0.7163], ["O", "2e", 0.7881, 0.25, 0.2346], ["O", "4f", 0.1702, 0.0977, 0.7874], ["O", "4f", 0.2266, 0.597, 0.4897], ["O", "4f", 0.3158, 0.0985, 0.1802]], "relaxed_in": "r²SCAN+U (U = 2.3 eV on Co)", "starting_structure": "a calculated one from the Alexandria database"}, "ground_state": {"method": "r²SCAN+U", "program": "our DFT code", "energy_above_hull_meV_per_atom": 27, "magnetic_order": "antiferromagnetic", "kind_of_order_is_decided_in_this_method": false}, "run_times": {"this_property": ["Our DFT code, r²SCAN+U single point with Bader charges (60 atoms, 60 k-points, spin-polarised): 69 s on 16 vCPUs (AMD EPYC)."]}}